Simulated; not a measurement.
{"formula": "La6FeGe2S14", "space_group": "P3", "property": "electric field gradients and quadrupole couplings", "method": {"name": "r²SCAN", "program": "dft", "known_error": "In our tests on 74 crystals, none a known magnet or with a U, 83 quadrupole couplings lay typically 10% from the measured ones, but small ones can be far off, and in four salts with nearly degenerate d orbitals Fe's Mössbauer splittings were mostly 1.6 to 3 times too large."}, "notes": ["The gradients are for atoms at rest. Vzz is the tensor's principal value of largest size. A coupling is the size of eQVzz/h, for the isotope's tabulated quadrupole moment Q (Stone, IAEA, INDC(NDS)-0833, 2021). A site's number counts its element's sites in the structure's order.", "The remaining notes are on the crystal's structure and ground state.", "r²SCAN can choose the wrong magnetic order, or give one to a crystal that really has none."], "caution": "Some of these results are doubtful; see the notes after them.", "structure": {"cell": {"a": 10.355, "c": 5.854}, "sites": [["La", "3d", 0.1264, 0.3551, 0], ["La", "3d", 0.356, 0.2306, 0.4972], ["Fe", "1a", 0, 0, 0.7313], ["Ge", "1b", "1/3", "2/3", 0.585], ["Ge", "1c", "2/3", "1/3", 0.0785], ["S", "1b", "1/3", "2/3", 0.2126], ["S", "1c", "2/3", "1/3", 0.7066], ["S", "3d", 0.0837, 0.2403, 0.4973], ["S", "3d", 0.1075, 0.5853, 0.732], ["S", "3d", 0.2403, 0.1541, 0.9681], ["S", "3d", 0.5207, 0.1079, 0.2267]], "relaxed_in": "r²SCAN", "starting_structure": "a guess, made by putting other elements into another crystal's structure, and relaxing or resizing it with learned potentials"}, "values": {"sites": {"La1": {"Vzz_1e21_V_per_m2": 8.55, "asymmetry": 0.89, "isotope": "139La", "quadrupole_coupling_size_MHz": 42.6, "highest_NQR_line_MHz": 8.34}, "La2": {"Vzz_1e21_V_per_m2": -10.1, "asymmetry": 0.82, "isotope": "139La", "quadrupole_coupling_size_MHz": 50.5, "highest_NQR_line_MHz": 10.0}, "Fe": {"Vzz_1e21_V_per_m2": 15.2, "asymmetry": 0.18}, "Ge1": {"Vzz_1e21_V_per_m2": -2.18, "asymmetry": 0.09, "isotope": "73Ge", "quadrupole_coupling_size_MHz": 10.3, "highest_NQR_line_MHz": 1.72}, "Ge2": {"Vzz_1e21_V_per_m2": -2.64, "asymmetry": 0.1, "isotope": "73Ge", "quadrupole_coupling_size_MHz": 12.5, "highest_NQR_line_MHz": 2.09}, "S1": {"Vzz_1e21_V_per_m2": 13.4, "asymmetry": 0.01, "isotope": "33S", "quadrupole_coupling_size_MHz": 22.5, "highest_NQR_line_MHz": 11.3}, "S2": {"Vzz_1e21_V_per_m2": 13.7, "asymmetry": 0.0, "isotope": "33S", "quadrupole_coupling_size_MHz": 23.1, "highest_NQR_line_MHz": 11.5}, "S3": {"Vzz_1e21_V_per_m2": 3.76, "asymmetry": 0.4, "isotope": "33S", "quadrupole_coupling_size_MHz": 6.31, "highest_NQR_line_MHz": 3.24}, "S4": {"Vzz_1e21_V_per_m2": 13.8, "asymmetry": 0.07, "isotope": "33S", "quadrupole_coupling_size_MHz": 23.1, "highest_NQR_line_MHz": 11.6}, "S5": {"Vzz_1e21_V_per_m2": 3.5, "asymmetry": 0.45, "isotope": "33S", "quadrupole_coupling_size_MHz": 5.88, "highest_NQR_line_MHz": 3.04}, "S6": {"Vzz_1e21_V_per_m2": 13.8, "asymmetry": 0.1, "isotope": "33S", "quadrupole_coupling_size_MHz": 23.1, "highest_NQR_line_MHz": 11.6}}}, "ground_state": {"method": "r²SCAN", "program": "dft", "energy_above_hull_meV_per_atom": 0, "magnetic_order": "ferromagnetic", "kind_of_order_is_decided_in_this_method": false}, "notes_on_the_results": {"notes": ["The gradients are those of the magnetic state, whose order, uneven filling of the orbitals or slight distortion can give a site a gradient or an asymmetry that the structure's symmetry forbids. Where it makes a site's atoms differ, the largest is given. Vzz runs from ±8.05 to 8.55 at La1 and from −10.1 to +10.1 at La2. An NQR line leaves out the hyperfine field of that order, which would split it.", "Where the asymmetry is near 1, Vzz's sign and axis say little.", "The remaining notes are on the crystal's structure and ground state.", "The magnetic order is undecided, since the lowest states are too close to rank with confidence.", "A distortion to a lower symmetry strains the crystal by up to 0.5% and shifts atoms by up to 0.04 Å, which is averaged out in the structure that is given.", "Without a U, the gap in r²SCAN of a compound with moments on an open d shell can be several times too narrow."]}, "run_times": {"this_property": ["r²SCAN single point with electric field gradients (23 atoms, 96 k-points, spin-polarised): 4.4 min on 16 vCPUs (Intel Xeon)."]}}